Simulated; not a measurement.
{"formula": "AgMnTe4", "space_group": "C2/m", "property": "electric field gradients and quadrupole couplings", "method": {"name": "r²SCAN+rVV10", "program": "dft", "known_error": "In our tests on 74 crystals, none a known magnet or with a U, 83 quadrupole couplings lay typically 10% from the measured ones, but small ones can be far off, and in four salts with nearly degenerate d orbitals Fe's Mössbauer splittings were mostly 1.6 to 3 times too large."}, "notes": ["The gradients are for atoms at rest. Vzz is the tensor's principal value of largest size. A coupling is the size of eQVzz/h, for the isotope's tabulated quadrupole moment Q (Stone, IAEA, INDC(NDS)-0833, 2021). A site's number counts its element's sites in the structure's order.", "Spin–orbit coupling is left out, which can move the gradients at and beside Te. In our tests it moved some heavy elements' by next to nothing, and Bi's in Bi₂Se₃ by over half.", "The gradients are those of the magnetic state, whose order, uneven filling of the orbitals or slight distortion can give a site a gradient or an asymmetry that the structure's symmetry forbids. Where it makes a site's atoms differ, the largest is given. An NQR line leaves out the hyperfine field of that order, which would split it.", "The remaining notes are on the crystal's structure and ground state.", "r²SCAN+rVV10 can give a metal moments that are too large, or that the real one lacks, and can choose the wrong order."], "caution": "Some of these results are doubtful; see the notes after them.", "values": {"sites": {"Ag": {"Vzz_1e21_V_per_m2": -9.94, "asymmetry": 0.05}, "Mn": {"Vzz_1e21_V_per_m2": 1.58, "asymmetry": 0.28, "Vzz_axis": "at 71° to its shortest bond (to Te)", "isotope": "55Mn", "quadrupole_coupling_size_MHz": 12.6, "highest_NQR_line_MHz": 3.74}, "Te1": {"Vzz_1e21_V_per_m2": 8.81, "asymmetry": 0.12}, "Te2": {"Vzz_1e21_V_per_m2": -48.0, "asymmetry": 0.27}}}, "structure": {"cell": {"a": 13.454, "b": 4.01, "c": 7.446, "beta": 125.33}, "sites": [["Ag", "2a", 0, 0, 0], ["Mn", "2d", 0, 0.5, 0.5], ["Te", "4i", 0.1199, 0, 0.807], ["Te", "4i", 0.3477, 0, 0.6388]], "relaxed_in": "r²SCAN+rVV10", "starting_structure": "a calculated one from the Alexandria database"}, "ground_state": {"method": "r²SCAN+rVV10", "program": "dft", "energy_above_hull_meV_per_atom": 45, "magnetic_order": "ferromagnetic"}, "notes_on_the_results": {"notes": ["By Löwdin's projections, Mn's d orbitals hold 5.47 electrons, and dxy + dx²−y² − (dxz + dyz)/2 − dz² is +0.03, with z along the axis of Vzz. These counts move charge from anions to cations, so they compare only between sites with like neighbours, and to about 0.03 electron. A positive imbalance makes Vzz more positive, but uneven p orbitals, which aren't counted, often outweigh it.", "At Ag, Te1 and Te2, a coarser mesh of k-points may change the gradient by up to a quarter, or by 0.04 × 10²¹ V/m² where it is small.", "The remaining notes are on the crystal's structure and ground state.", "The crystal's relaxation moved far from the starting structure.", "The crystal's strongest bonds, judged by their lengths, formed layers before its relaxation, and now form a three-dimensional network."]}, "run_times": {"this_property": ["r²SCAN+rVV10 single point with electric field gradients, 2 runs (6 atoms, spin-polarised): 67 s (1,323 k-points) and 3.5 min (2,400 k-points) on 16 vCPUs.", "r²SCAN+rVV10 single point (6 atoms, 576 k-points, spin-polarised): 26 s on 16 vCPUs (AMD EPYC).", "Together these used 81 vCPU-minutes."]}}